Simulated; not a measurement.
{"formula": "Sb2Te3", "space_group": "R-3m", "property": "a first look at the phonon spectrum and its stability", "method": {"name": "harmonic phonons in a learned potential, starting from the crystal as relaxed in r²SCAN+rVV10", "program": "the learned potential PET-MAD", "settings": {"potential": "PET-MAD"}, "run_in": "PET-MAD", "by_quantity": ["standard entropy: PET-MAD, harmonic, on a structure that the potential relaxed and DFT didn't, at 298 K", "heat capacity: PET-MAD, harmonic, at constant volume, on a structure that the potential relaxed and DFT didn't, at 298 K", "highest phonon at Γ without LO–TO splitting: PET-MAD, harmonic, on a structure that the potential relaxed and DFT didn't"], "in_general": "The potential, and not DFT, relaxes the crystal. Force constants come from moving each atom in a supercell. A potential has no electric fields or spins, so the LO–TO splitting is missing. In PET-MAD, 14 of 217 non-magnetic crystals known at room temperature have imaginary modes, and nine in ten of the stable ones' entropies lie within 8% of measured ones (CRC Handbook; Robie and Hemingway, 1995). The potential gives the forces, and no DFT is run. Our own scripts relax the crystal, and find the force constants and frequencies at the calculated wavevectors. phonopy interpolates, and the scripts sum over its modes.", "caveats": ["The potential has no electric fields, so a polar insulator's LO–TO splitting is missing, and the top of its spectrum may be too low. PET-MAD learned no dispersion forces, so the low modes that move whole layers, chains or molecules are unsure."]}, "notes": ["Harmonic phonons in the learned potential PET-MAD, which learned r²SCAN, from moving each atom in a supercell at least 17 Å across. The potential itself relaxed the crystal, to 34.06 Å³ per atom, and every value here is for that structure, which DFT didn't relax. The potential has no electric fields, so a polar insulator's LO–TO splitting is missing, and the top of its spectrum may be too low. PET-MAD learned no dispersion forces, so the low modes that move whole layers, chains or molecules are unsure.", "Dispersion: every mode's frequency in cm⁻¹ along three lines from Γ, in the reciprocal axes of the conventional cell, up to the wave that doubles the primitive cell. A point with * is interpolated."], "values": {"has_no_imaginary_phonon_by_a_learned_potential": true, "lowest_optical_phonon_at_Γ_(negative_if_imaginary)_by_a_learned_potential_in_cm⁻¹": 48, "highest_phonon_at_Γ_without_the_LO_shift_by_a_learned_potential_in_cm⁻¹": 175, "lowest_phonon_among_the_waves_that_double_the_cell_(negative_if_imaginary)_by_a_learned_potential_in_cm⁻¹": 15, "most_imaginary_phonon_(negative_or_0_if_there_is_none)_by_a_learned_potential_in_cm⁻¹": 0, "top_of_the_phonon_spectrum_by_a_learned_potential_in_cm⁻¹": 177, "mean_phonon_frequency_by_a_learned_potential_in_cm⁻¹": 88, "ratio_of_the_lowest_phonon_gap's_upper_edge_to_its_lower_(1_if_there_is_no_gap)_by_a_learned_potential": 1, "zero-point_energy_by_a_learned_potential_in_meV_per_atom": 16.3, "vibrational_entropy_at_298_K_by_a_learned_potential_in_J/(K·mol_of_atoms)": 48.7, "harmonic_heat_capacity_at_298_K_by_a_learned_potential_in_J/(K·mol_of_atoms)": 24.5}, "structure": {"cell": {"a": 4.284, "c": 31}, "sites": [["Sb", "6c", 0, 0, 0.3971], ["Te", "3a", 0, 0, 0], ["Te", "6c", 0, 0, 0.2148]], "relaxed_in": "r²SCAN+rVV10", "starting_structure": "a measured one from the Crystallography Open Database"}, "notes_on_the_results": {"notes": ["Stability: no mode is imaginary at the wavevectors that were calculated, and the interpolation finds none between them, though it can miss a weak instability to a uniform strain.", "At Γ the optical modes are at 48 (×2), 63, 68 (×2), 103 (×2), 105 (×2), 113, 165 and 175 cm⁻¹. The whole spectrum's top is 177 cm⁻¹.", "On the zone's boundary, where a wave doubles the cell, the lowest mode at each point is 15 cm⁻¹ at q = (0, 0, 3/2), 40 cm⁻¹ at q = (1/2, 0, 1/2) and 41 cm⁻¹ at q = (0, 1/2, 1). The softest has 53% of its kinetic energy on Te and 47% on Sb, and moves the atoms mostly perpendicular to c. Sb moves furthest. Here q is in the reciprocal axes of the conventional cell.", "The spectrum has no gap wider than 6 cm⁻¹.", "The mean frequency is 88 cm⁻¹. By element it is 87 for Sb and 88 for Te. At 298 K the root-mean-square displacement along one axis, averaged over all directions, is 0.127 Å for Sb and 0.116 Å for Te.", "The zero-point energy is 16.3 meV per atom, and the vibrational free energy, with it, is −72 meV per atom at 298 K, −254 at 600 K and −556 at 1000 K. At 298 K the entropy is 48.7 and the heat capacity at constant volume 24.5 J/(K·mol of atoms), which is 98% of 3R. These leave out anharmonicity, thermal expansion and any part of the electrons or spins.", "Along (ζ, 0, 0), ζ = 0: 0 (×3), 48 (×2), 63, 68 (×2), 103 (×2), 105 (×2), 113, 165, 175; ζ = 3/8*: 46, 49, 57, 57, 64, 72, 73, 86, 94, 94, 105, 109, 117, 138, 159; ζ = 3/4: 36, 36, 47, 53, 64, 65, 72, 78, 99, 105, 106, 113, 133, 146, 158; ζ = 9/8*: 18, 19, 36, 48, 55, 59, 76, 90, 102, 105, 105, 113, 117, 161, 168; ζ = 3/2: 41, 49, 62, 63, 66, 77, 78, 79, 94, 105, 105, 106, 112, 137, 154.", "Along (ζ, ζ, 0), ζ = 0: as above; ζ = 1/6*: 36, 45, 48, 58, 59, 69, 75, 84, 89, 104, 107, 111, 137, 139, 150; ζ = 1/4: 46, 48, 61, 67, 71, 71, 75, 78, 99, 108, 108, 110, 124, 127, 139; ζ = 1/3*: 54, 55, 65, 67, 67, 71, 73, 81, 86, 109, 110, 114, 126, 129, 130; ζ = 1/2: 41, 49, 62, 63, 66, 77, 78, 79, 94, 105, 105, 106, 112, 137, 154.", "Along (0, 0, ζ), ζ = 0: as above; ζ = 3/8*: 5 (×2), 8, 48 (×2), 62, 70 (×2), 103 (×2), 105 (×2), 115, 167, 176; ζ = 3/4*: 10 (×2), 15, 47 (×2), 60, 74 (×2), 103 (×2), 105 (×2), 117, 170, 176; ζ = 9/8*: 13 (×2), 20, 46 (×2), 59, 78 (×2), 102 (×2), 105 (×2), 120, 173, 177; ζ = 3/2: 15 (×2), 22, 46 (×2), 58, 80 (×2), 103 (×2), 104 (×2), 120, 176, 176."]}, "run_times": {"this_calculation": ["The learned potential PET-MAD, relaxation, and finite-displacement phonons in a supercell (160 atoms, 30 displacements): 21 s on 4 vCPUs (AMD EPYC).", "phonopy, phonon spectrum and thermal properties from given force constants (5 atoms): 2 s on 4 vCPUs (AMD EPYC).", "phonopy, phonon dispersion from given force constants (5 atoms): 1 s on 4 vCPUs (AMD EPYC).", "Together these used 96 vCPU-seconds."]}}